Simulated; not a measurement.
{"material": "amorphous In₅₁Sn₃₃Hf₁₆ oxide", "family": "amorphous oxide semiconductors", "design": {"base": "In", "second": "Hf", "second_percent": 16, "third": "Sn", "third_percent": 33, "fourth": null, "fourth_percent": 0}, "nominal_atomic_percent": {"Hf": 5.83, "In": 18.58, "O": 63.57, "Sn": 12.02}, "method": "The learned potential PET-MAD-S 1.6 cooled 6 melts of about 99 atoms (starting temperature 3400 to 4100 K) at 75 to 90 K/ps, with its pressure corrected to DFT's, to 45% of their starting temperature, and then to 300 K in a few ps. r²SCAN+rVV10 then relaxed each glass's atoms and volume at 0 K. Springs kept the hot anions from pairing. So fast a quench leaves more disorder than a real glass has, and the composition may really crystallise or unmix. VASP then calculated the cells in r²SCAN+rVV10 at one k-point, without spin. A cell counts as relaxed if no force is over 0.15 eV/Å. A learned potential proposes how the ions follow a strain or a field, and directions in which it slides are pinned. That can leave one cell's modulus a fifth too high. The moduli are Voigt's averages, an upper bound. Neighbours are counted within 1.32 times the cation's usual distance to its three nearest anions, and their means are over the cations. The mean bond length averages each kind of bond's median. The formation energy is from the elements' crystals and molecules, whose runs had their own cutoff and k-meshes, with no correction. The electrons' responses are plain r²SCAN's. ε∞ is from our DFT code, by perturbation theory on a 3×3×3 mesh, with the cells as VASP had relaxed them. The ions' part of κ is VASP's, with Born charges from a finite field at one k-point. The spectrum is VASP's, of independent electrons on a 3×3×3 mesh, with the empty bands raised by HSE06's shift. Tauc's line is fitted where α is 30,000 to 200,000 per cm, and no gap is given where it ends well below the cells' lowest transitions. The index is at 633 nm, from our DFT code's ε∞, with that spectrum's dispersion.", "check_against_measurements": {"summary": "Against measurements on dense films and bulk glasses of oxides and oxynitrides, this method's mean error, and its root-mean-square error in a change, were: density 1% low and 5% (45 cases); Young's modulus 18% low and 21% (29 cases); index 1% high and 3% (34 cases); dielectric constant κ 3% low and 37% (76 cases); Tauc gap 13% low and 23% (31 cases, and 1 with no value). Over amorphous materials of all sorts, they were 1% high and 2% for 50 bond lengths, and 1% high and 13% for 53 coordination numbers. No formation energy or thermal conductivity was compared. Those cases had ε∞ from VASP's finite field at one k-point, so the index and κ with our DFT code's ε∞ haven't been compared with measurements.", "properties": {"density": {"bar": "met", "least_change_taken_as_resolved": "12%"}, "Young's modulus": {"bar": "missed, with an error in a change of 21% (23% among films), against a bar of 11% and 64% for predicting no change", "least_change_taken_as_resolved": "26%"}, "refractive index": {"bar": "missed, with an error in a change of 4.1% among films, against a bar of 3.5% and 19% for predicting no change", "least_change_taken_as_resolved": "7%"}, "dielectric constant κ": {"bar": "missed, with an error in a change of 37% (45% among films), against a bar of 15% and 90% for predicting no change", "least_change_taken_as_resolved": "57%"}, "mean bond length": {"bar": "missed, with an error in a change of 2.7% among films, against a bar of 2% and 22% for predicting no change", "least_change_taken_as_resolved": "4%"}, "mean coordination number": {"bar": "missed, with an error in a change of 13% (15% among films), against a bar of 10% and 69% for predicting no change", "least_change_taken_as_resolved": "17%"}}}, "density_g_per_cm3": {"mean": 7.177, "standard_error": 0.046, "cells": 6}, "youngs_modulus_gpa": {"mean": 117.611, "standard_error": 2.973, "cells": 6}, "refractive_index": {"mean": 2.119, "standard_error": 0.009, "cells": 4}, "static_dielectric_constant": {"mean": 15.775, "standard_error": 0.404, "cells": 4}, "mean_coordination": {"mean": 5.829, "standard_error": 0.053, "cells": 6}, "mean_bond_length_angstrom": {"mean": 2.116, "standard_error": 0.005, "cells": 6}, "formation_energy_ev_per_atom": {"mean": -2.105, "standard_error": 0.014, "cells": 6}, "reuss_lower_bound_on_youngs_modulus_gpa": 102.536, "neighbours": {"Hf": {"O": {"number": 6.429, "median_distance_angstrom": 2.115}}, "In": {"O": {"number": 5.655, "median_distance_angstrom": 2.153}}, "O": {"Hf": {"number": 0.594, "median_distance_angstrom": 2.115}, "In": {"number": 1.641, "median_distance_angstrom": 2.153}, "Sn": {"number": 1.103, "median_distance_angstrom": 2.061}}, "Sn": {"O": {"number": 5.806, "median_distance_angstrom": 2.061}}}, "notes_on_the_results": {"remarks": ["HSE06's highest filled and lowest empty levels at Γ, which may be a defect's, lie 2.79, 2.60, 2.62, 2.49 eV apart in the cells. It puts the six levels on each side of the gap 1.09 eV further apart, on average, than r²SCAN does.", "No Tauc gap is given, since the fitted line ends below the cells' lowest transitions.", "The cells' own indices are 2.110, 2.101, 2.143, 2.120, and those cells' mean density is 7.141 g/cm³."]}, "run_times": ["r²SCAN response to a field in our DFT code, 4 runs (99 to 104 atoms): 31 to 40 s each on one H100."]}